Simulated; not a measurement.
{"material": "amorphous Si₃₂Ge₂₉Se₃₉", "family": "selector and phase-change alloys", "design": {"base": "Se", "second": "Ge", "second_percent": 29, "third": "Si", "third_percent": 32, "fourth": null, "fourth_percent": 0}, "nominal_atomic_percent": {"Ge": 29.0, "Se": 39.0, "Si": 32.0}, "method": "One cell of this glass, which learned potentials quenched from the melt and DFT then relaxed. One cell's values scatter about the glass's. The melts were cooled under a load, which was chosen to bring six trial glasses near their measured densities. So fast a quench leaves more disorder than a real glass has, and the composition may really crystallise or unmix. VASP then calculated the cells in r²SCAN+rVV10 at one k-point, without spin. A cell counts as relaxed if no force is over 0.15 eV/Å. A learned potential proposes how the ions follow a strain or a field, and directions in which it slides are pinned. That can leave one cell's modulus a fifth too high. The moduli are Voigt's averages, an upper bound. Neighbours are counted within 0.4 Å of the sum of their covalent radii but not across four-membered rings, and their means are over the atoms. The mean bond length averages each kind of bond's median. The formation energy is from the elements' crystals and molecules, whose runs had their own cutoff and k-meshes, with no correction. The electrons' responses are plain r²SCAN's. The spectrum is of independent electrons on a finer mesh, with the empty bands raised by HSE06's shift. Tauc's line is fitted where α is 100,000 to 400,000 per cm. The index is at 1550 nm, from that spectrum alone. The index leaves out the defects' absorption, below the Tauc gap or under 0.25 eV in r²SCAN. A nearly gapless cell's index can be a fifth from the others'.", "check_against_measurements": {"summary": "Against measurements on chalcogenide films and glasses, this method's mean error, and its root-mean-square error in a change, were: density 3% low and 4% (32 cases, and 1 with no value); Young's modulus 14% low and 20% (32 cases); index 7% high and 11% (18 cases); dielectric constant κ 4% high and 24% (8 cases, and 2 with no value); Tauc gap 22% low and 29% (27 cases). Over amorphous materials of all sorts, they were 1% high and 2% for 50 bond lengths, and 1% high and 13% for 53 coordination numbers. Between like materials the Tauc gap did no better than predicting no change. There were too few cases to judge dielectric constant κ. No formation energy or thermal conductivity was compared.", "properties": {"density": {"bar": "met", "least_change_taken_as_resolved": "10%"}, "Young's modulus": {"bar": "missed, with an error in a change of 20%, against a bar of 13% and 44% for predicting no change", "least_change_taken_as_resolved": "22%"}, "refractive index": {"bar": "missed, with an error in a change of 11%, against a bar of 3.5% and 22% for predicting no change", "least_change_taken_as_resolved": "13%"}, "mean bond length": {"bar": "missed, with an error in a change of 2.7% among films, against a bar of 2% and 22% for predicting no change", "least_change_taken_as_resolved": "4%"}, "mean coordination number": {"bar": "missed, with an error in a change of 13% (15% among films), against a bar of 10% and 69% for predicting no change", "least_change_taken_as_resolved": "17%"}}, "failed": {"Tauc gap, between like materials": "an error in a change of 29%, against a bar of 9% and 24% for predicting no change"}}, "atoms_in_the_cell": {"Ge": 29, "Se": 39, "Si": 32}, "density_g_per_cm3": 4.027, "youngs_modulus_gpa": 49.605, "mean_coordination": 3.2, "mean_bond_length_angstrom": 2.39, "formation_energy_ev_per_atom": -0.123, "static_dielectric_constant": 11.977, "refractive_index": 3.141, "tauc_gap_ev": 1.359, "bulk_modulus_gpa": 30.709, "shear_modulus_gpa": 20.152, "electronic_dielectric_constant": 9.142, "hse06_gap_between_levels_at_gamma_ev": 1.122, "failures": [], "structure_from_the_learned_potential": {"cubic_cell_side_angstrom": 13.646, "positions_angstrom": {"Ge": [[6.841, 12.389, 6.021], [2.71, 11.059, 10.412], [8.17, 11.317, 1.663], [12.115, 1.435, 9.403], [7.449, 5.557, 5.061], [0.441, 0.088, 8.66], [3.174, 7.751, 3.948], [5.724, 6.472, 8.086], [3.356, 8.796, 9.885], [6.662, 11.063, 13.355], [7.88, 12.926, 9.731], [0.599, 11.393, 9.341], [10.257, 2.33, 13.207], [11.375, 10.824, 2.699], [11.927, 7.216, 5.524], [5.325, 4.859, 4.119], [13.477, 0.324, 13.333], [11.548, 0.803, 11.808], [3.527, 5.487, 7.754], [0.262, 10.574, 2.287], [1.758, 8.562, 1.958], [11.621, 3.481, 1.262], [7.942, 9.273, 3.217], [6.383, 9.973, 5.039], [6.704, 7.645, 1.733], [3.228, 8.93, 13.599], [6.056, 12.024, 8.391], [2.28, 7.612, 8.069], [6.553, 7.636, 6.063]], "Se": [[2.531, 2.49, 5.306], [0.144, 2.305, 1.348], [11.042, 9.145, 9.52], [11.366, 11.006, 5.158], [7.31, 13.052, 3.089], [4.005, 0.062, 1.391], [5.773, 5.374, 12.016], [1.66, 5.874, 4.423], [1.292, 12.013, 3.898], [5.762, 2.427, 7.04], [4.465, 13.171, 5.133], [12.686, 3.646, 8.595], [9.791, 4.386, 12.047], [8.641, 7.65, 11.553], [8.337, 8.974, 7.039], [10.388, 6.057, 7.027], [13.298, 0.338, 6.401], [1.729, 1.124, 12.063], [9.728, 12.372, 8.166], [4.782, 10.313, 2.99], [13.445, 4.247, 11.709], [0.389, 6.691, 1.196], [11.211, 8.958, 0.04], [2.93, 4.186, 9.712], [9.392, 2.138, 4.23], [3.135, 4.157, 13.515], [11.509, 13.346, 2.314], [7.429, 4.969, 8.806], [2.167, 9.222, 6.313], [0.002, 7.043, 8.861], [12.555, 4.011, 4.805], [5.601, 2.669, 3.179], [8.445, 1.602, 9.891], [2.852, 0.602, 8.408], [10.052, 7.947, 3.688], [8.417, 1.183, 0.516], [8.236, 5.811, 1.295], [4.686, 6.314, 2.3], [5.089, 0.269, 11.463]], "Si": [[8.444, 11.589, 11.66], [2.527, 7.582, 11.729], [4.714, 1.863, 5.093], [11.342, 4.011, 6.774], [11.737, 5.064, 13.066], [13.42, 11.853, 5.597], [0.243, 7.888, 11.163], [4.129, 12.785, 9.66], [9.545, 2.551, 6.521], [5.128, 12.527, 2.975], [12.363, 8.707, 7.483], [10.508, 12.374, 12.447], [1.214, 3.094, 13.038], [7.096, 9.833, 8.785], [12.237, 10.799, 12.726], [10.689, 3.906, 3.494], [0.387, 10.342, 7.252], [9.983, 0.978, 8.271], [8.753, 9.657, 10.433], [9.787, 12.985, 0.904], [9.161, 5.803, 3.39], [3.233, 4.658, 5.459], [0.544, 11.687, 0.163], [12.899, 9.989, 10.692], [5.702, 8.834, 13.497], [6.351, 7.561, 11.665], [3.496, 5.414, 11.601], [12.627, 7.245, 13.116], [7.609, 3.876, 6.813], [5.612, 8.267, 9.604], [4.619, 12.434, 13.182], [2.667, 11.135, 12.786]]}}, "structure_relaxed_by_dft": {"cubic_cell_side_angstrom": 13.588, "positions_angstrom": {"Ge": [[6.734, 12.271, 5.917], [2.638, 10.972, 10.336], [7.946, 11.312, 1.686], [12.031, 1.405, 9.431], [7.53, 5.614, 5.045], [0.355, 0.002, 8.674], [3.217, 7.693, 3.959], [5.731, 6.492, 7.989], [3.354, 8.715, 9.865], [6.541, 11.078, 13.246], [7.741, 12.913, 9.712], [0.506, 11.218, 9.243], [10.218, 2.317, 13.157], [11.279, 10.43, 2.7], [12.149, 7.048, 5.592], [5.361, 4.916, 4.117], [13.441, 0.284, 13.258], [11.49, 0.768, 11.805], [3.52, 5.499, 7.725], [0.262, 10.479, 2.308], [1.855, 8.567, 1.997], [11.599, 3.404, 1.297], [8.279, 9.33, 3.219], [6.36, 9.976, 4.715], [6.799, 7.748, 1.849], [3.262, 8.898, 13.555], [5.968, 11.959, 8.316], [2.182, 7.547, 8.107], [6.519, 7.709, 5.954]], "Se": [[2.545, 2.521, 5.29], [0.175, 2.178, 1.362], [10.892, 9.151, 9.324], [11.214, 11.086, 5.27], [7.104, 13.147, 3.023], [3.852, 0.157, 1.327], [5.775, 5.373, 12.004], [1.668, 5.796, 4.28], [1.114, 12.221, 3.753], [5.759, 2.479, 7.043], [4.354, 13.168, 5.14], [12.678, 3.595, 8.652], [9.803, 4.387, 12.004], [8.643, 7.597, 11.48], [8.297, 9.068, 6.936], [10.472, 6.069, 7.075], [13.184, 0.448, 6.425], [1.702, 1.097, 11.93], [9.654, 12.379, 8.2], [4.482, 10.378, 2.954], [13.472, 4.283, 11.748], [0.462, 6.695, 1.218], [11.118, 8.936, 0.098], [3.02, 4.119, 9.666], [9.51, 1.808, 4.375], [3.209, 4.052, 13.476], [11.45, 13.022, 2.316], [7.447, 5.0, 8.75], [2.128, 9.142, 6.281], [0.018, 6.9, 8.951], [12.521, 3.912, 4.846], [5.66, 2.708, 3.195], [8.329, 1.658, 9.956], [2.723, 0.555, 8.335], [10.916, 7.271, 3.473], [8.388, 1.232, 0.613], [8.289, 5.839, 1.345], [4.751, 6.342, 2.252], [5.018, 0.309, 11.352]], "Si": [[8.329, 11.542, 11.6], [2.5, 7.523, 11.741], [4.726, 1.898, 5.089], [11.328, 3.979, 6.836], [11.726, 5.054, 13.09], [13.395, 11.949, 5.575], [0.223, 7.821, 11.113], [4.04, 12.72, 9.587], [9.533, 2.527, 6.565], [4.933, 12.565, 2.949], [11.781, 9.238, 6.698], [10.367, 12.327, 12.427], [1.264, 3.03, 13.012], [7.085, 9.831, 8.75], [12.097, 10.757, 12.625], [10.646, 3.664, 3.543], [0.304, 10.249, 7.095], [9.885, 1.028, 8.37], [8.776, 9.614, 10.385], [9.644, 12.88, 0.957], [9.306, 5.654, 3.394], [3.24, 4.686, 5.428], [0.471, 11.581, 0.145], [12.709, 9.879, 10.609], [5.722, 8.819, 13.465], [6.356, 7.552, 11.632], [3.499, 5.367, 11.569], [12.607, 7.231, 13.119], [7.62, 3.889, 6.77], [5.623, 8.235, 9.559], [4.501, 12.432, 13.085], [2.587, 11.069, 12.707]]}}, "run_times": ["melt and quench on a learned NEP in LAMMPS, and an anneal on PET-MAD-S 1.6, 6 runs (100 atoms): 1,211 to 1,248 s each on 4 vCPUs (AMD EPYC).", "r²SCAN+rVV10 relaxation in VASP, 6 runs (100 atoms): 300 to 1,128 s each on 16 vCPUs (AMD EPYC, Intel Xeon).", "r²SCAN response to a field in VASP, 4 runs (100 atoms): 918 to 1,867 s each on 16 vCPUs (AMD EPYC, Intel Xeon).", "r²SCAN+rVV10 force constants in VASP, 4 runs (100 atoms): 436 to 519 s each on 16 vCPUs (AMD EPYC, Intel Xeon).", "r²SCAN+rVV10 elastic constants in VASP, 6 runs (100 atoms): 634 to 904 s each on 16 vCPUs (AMD EPYC, Intel Xeon).", "HSE06 levels in VASP, 4 runs (100 atoms): 158 to 271 s each on 16 vCPUs (AMD EPYC, Intel Xeon).", "r²SCAN optical spectrum in VASP, 4 runs (100 atoms): 531 to 734 s each on 16 vCPUs (AMD EPYC)."]}